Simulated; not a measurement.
{"formula": "ZnTi(BO3)2", "space_group": "P2_1/c", "property": "point defect", "of": {"defect": "Pr on Zn's site"}, "method": {"name": "r²SCAN supercell at one k-point, searched from several starting structures in PBEsol, corrected for its size, and set against HSE06's band edges, with the 4f electrons of Pr held in the core, as many as Pr³⁺ has", "program": "VASP 6.6.1, with our DFT code for the band edges and the permittivity, and pydefect 0.10.1 for the correction", "known_error": "This sort of defect wasn't checked systematically, but donors' levels deeper than 0.1 eV were 0.4 eV from measured ones on average, and anion vacancies' 0.6 eV; any level at which the 4f shell of Pr gains or loses an electron is missing, and so is any charge that needs one; formation energies were 0.5 eV off for Schottky and Frenkel pairs, nearly all in halides, and a like calculation of neutral oxygen vacancies was 0.8 eV off."}, "notes": ["Charges from +1 to −1 were calculated, in a supercell of 120 atoms whose images lie 10.5 Å apart. There, at one mean-value k-point, away from Γ, VASP relaxed ten defect structures with PBEsol, and then, with r²SCAN, the best at each charge that the defect held. A relaxation stops, often at its first step in the second functional, once it is predicted to gain under 4 meV more in the first or 8 meV in the second, and that gain is counted. One that runs out of steps may have up to 50 meV left. The size correction (after Kumagai and Oba) uses a static permittivity of 17 to 26 by axis.", "Only the nearest neighbours are listed, so longer bonds may be left out. In such a compound of Ti, HSE06's gap may be too wide as well as too narrow, and the levels' depths err with it. The edges' error also passes into the formation energies of charged states, and of those with a shallow or localised carrier.", "The remaining notes are on the crystal's structure and ground state.", "In a wide-gap oxide of Ti, V, Nb, Ta, Mo or W, the gap in r²SCAN is typically 0 to 15% below the measured edge of absorption, by our tests."], "caution": "Some of these results are doubtful; see the notes after them.", "structure": {"cell": {"a": 4.433, "b": 5.65, "c": 8.614, "beta": 119.54}, "sites": [["Zn", "2a", 0, 0, 0], ["Ti", "2d", 0.5, 0, 0.5], ["B", "4e", 0.2483, 0.1294, 0.7472], ["O", "4e", 0.0642, 0.6735, 0.904], ["O", "4e", 0.2742, 0.1959, 0.9081], ["O", "4e", 0.4766, 0.5385, 0.7628]], "relaxed_in": "r²SCAN", "starting_structure": "a calculated one from the Open Quantum Materials Database"}, "values": {"host_band_gap_eV": 4.38, "stable_charges": [1, 0], "further_charges_may_be_stable": true, "transition_levels": [{"charges": "+1/0", "above_valence_band_eV": 3.46, "below_conduction_band_eV": 0.92, "kind": "electron localised at the defect"}], "formation_energy_with_fermi_level_at_valence_band_top_eV": {"+1": -2.02, "0": 1.44}, "formation_energy_with_fermi_level_in_mid_gap_eV": 0.17, "growth_for_these_energies": {"favours_the_defect": "most", "chemical_potentials_from_elements_at_0_K_eV": {"Pr": -5.0, "Zn": 0.0}, "in_equilibrium_with": ["the phases into which the crystal would decompose, in its place", "elemental Zn", "solid Zn₄B₆O₁₃ from the Materials Project", "solid ZnB₄O₇ from the Materials Project", "solid PrB₅O₉ (structure by analogy)"]}, "unpaired_electrons_outside_4f_shells": {"+1": 0, "0": 1}, "capture_of_a_carrier": {"charge_before": 0, "captures": "hole", "zero_phonon_line_eV": 3.46, "relaxation_energy_eV": 0.82, "mean_phonon_energy_meV": 101, "huang_rhys_factor": null, "classical_barrier_to_nonradiative_capture_eV": 2.15, "emission_peak_if_radiative_eV": 2.65, "emission_width_at_300_K_eV": 0.69}}, "ground_state": {"method": "r²SCAN", "program": "our DFT code", "energy_above_hull_meV_per_atom": 72, "magnetic_order": "none"}, "notes_on_the_results": {"notes": ["Aligned by the mean electrostatic potential, HSE06's valence-band top lies 0.83 eV below r²SCAN's, and its conduction-band bottom 0.56 eV above r²SCAN's, whose gap is 2.99 eV with the supercell's settings. Unless it is said below, a deep level stays put while those edges move, so its depth changes by that edge's shift.", "At the level (+1/0) the electron is localised on a single Ti (one with 6 O neighbours). Its energy is taken from the orbital that it fills, in the distorted cell with that orbital empty, since r²SCAN would spread it out, and moves with the conduction-band bottom from r²SCAN to HSE06. It isn't known whether the defect can turn negative, since no starting structure put a second electron into the first one's distortion.", "At a charge of +1, it has 6 O at 2.29 to 2.39 Å, where Zn had 6 O at 2.07 to 2.22 Å. At a charge of 0 the defect has the localised electron. 90% of its orbital is on one Ti. The Ti's 6 bonds to O, of 1.90 to 2.01 Å, lengthen by between 0.02 and 0.11 Å. Farther out, one Pr at 3.69 Å moves most, by 0.23 Å.", "The competing phases have Pr only as trivalent, so a real phase with another valence could raise the defect's least cost. These energies put the crystal 72 meV per atom above its competing phases of other formulas, so it is taken as level with them, which narrows the chemical potentials' range or fixes them.", "At a charge of 0 the defect can capture a hole from the valence-band top, which frees 3.46 eV. The atoms then move, by 3.3 amu^½ Å in mass-weighted distance, and give 0.82 eV to phonons, so the emission peaks at 2.65 eV. Of that relaxation, 0.31 eV is the correction for the cell's size, mostly for the ions' polarisation beyond it. The motion and its forces are only those within the cell. By the forces that set off that motion, the phonons' mean energy is 101 meV, and so the Huang–Rhys factor is 8.1. That makes the band 0.68 eV wide at half its height in the cold, and 0.69 eV at 300 K. The two states' parabolas cross 2.2 eV up, which is the classical barrier to capture without light. Any error in HSE06's gap passes into these energies. Stiff modes rule the phonons' mean energy, and far softer ones the atoms' motion, so that Huang–Rhys factor can't be trusted. This isn't the light of a transition within Pr's own d or f shells, which wasn't calculated. The hole is taken from its band's edge, though by this method it first traps itself in this crystal, by 0.75 eV, which would lower the zero-phonon line by as much. In our tests in GaN, this method's emission peaks were 0.15 to 0.9 eV too low.", "The 4f electrons of Pr are held in the core, so any band edge, level or trapping that they would bring is left out. At a charge of −1 the extra electrons spread widely from each of the search's usual starting structures that settled in PBEsol, whose conduction band lies too low. So four distorted starting structures were relaxed again at a k-point where that band lies 0.05 eV higher. None gave a settled structure with those electrons localised in the gap. A DX centre isn't ruled out.", "By this method an electron also traps itself in the perfect crystal, by 0.74 eV, so no more than the rest of its depth binds it to the defect.", "O₂ is taken as no richer than at 1000 K and 1 bar, and all else is at 0 K. With the Fermi level less than 2.02 eV above the valence-band top its energy is below zero, so it would form until it had pushed the Fermi level back. No growth is in equilibrium with so unstable a crystal. Its own atoms' chemical potentials are on average 0.07 eV higher than those that are used, and one element's may be many times that, which would shift the formation energies, but not the levels."]}, "run_times": {"this_property": ["Our DFT code, r²SCAN single point (20 atoms, 48 k-points): 5 s on 4 vCPUs (AMD EPYC).", "Our DFT code, HSE06 single point with band energies (20 atoms, 36 k-points, bands at 5 k-points): 2.6 min on 16 vCPUs (Intel Xeon).", "Our DFT code, r²SCAN single point with band energies (20 atoms, 96 k-points, bands at 4 k-points): 15 s on 4 vCPUs (Intel Xeon).", "Our DFT code, r²SCAN DFPT Γ-point phonons, permittivity and Born charges with their ground state (20 atoms, 48 k-points, further k-points of its own for the field's response): 46 s on 16 vCPUs (Intel Xeon).", "pydefect, finite-size charge corrections, 17 runs: 2 to 5 s each on 4 vCPUs (AMD EPYC), summing to 50 s.", "Its runs, timed or not, include those on the perfect crystal, and any on an element, but not those behind its hull of competing phases."]}}